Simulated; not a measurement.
{"formula": "K2LiFeH6", "space_group": "P-3m1", "property": "Bader charges", "method": {"name": "r²SCAN, with Bader's analysis of the density", "program": "our DFT code", "known_error": "In our tests on over 100 crystals, our DFT code's and VASP's mean charges of an element differed by 0.01 e in the median, and by about 0.3 e at most, in perchlorates, where our DFT code's match a calculation with all the electrons."}, "notes": ["A Bader charge is not an oxidation state: in a salt it's usually smaller, and in an alloy it also counts how the atoms share the space.", "Our own script averages the atoms' charges, and gives any maximum of the density on a bond between two like atoms of a non-metal or metalloid to those atoms.", "The remaining notes are on the crystal's structure and ground state.", "r²SCAN can choose the wrong magnetic order, or give one to a crystal that really has none."], "caution": "The crystal's structure or ground state is in some doubt; see the notes after the results.", "values": {"mean_charges_e": {"K": 0.82, "Li": 0.86, "Fe": 0.66, "H": -0.53}, "mean_basin_volumes_Å3": {"K": 22.3, "Li": 3.4, "Fe": 11.4, "H": 11.9}}, "structure": {"cell": {"a": 5.619, "c": 4.785}, "sites": [["K", "2d", "1/3", "2/3", 0.276], ["Li", "1a", 0, 0, 0], ["Fe", "1b", 0, 0, 0.5], ["H", "6i", 0.1326, 0.8674, 0.7009]], "relaxed_in": "r²SCAN", "starting_structure": "a calculated one, made by putting other elements into a structure from the Materials Project or the Crystallography Open Database and relaxing it with the learned potential PET-OMat"}, "ground_state": {"method": "r²SCAN", "program": "our DFT code", "energy_above_hull_meV_per_atom": 0, "magnetic_order": "antiferromagnetic"}, "notes_on_the_results": {"notes": ["The remaining notes are on the crystal's structure and ground state.", "In its magnetic order, a distortion strains the crystal by up to 0.5% and shifts atoms by up to 0.03 Å, which is averaged out in the structure that is given.", "Without a U, the gap in r²SCAN of a compound with moments on an open d shell can be several times too narrow."]}, "run_times": {"this_property": ["Our DFT code, r²SCAN single point with Bader charges (20 atoms, 160 k-points, spin-polarised): 32 s on 16 vCPUs (Intel Xeon)."]}}